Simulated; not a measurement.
{"formula": "MgIr", "space_group": "C2/m", "property": "orbital make-up of the electronic states", "method": {"name": "r²SCAN, with Löwdin's projections of the states", "program": "our DFT code", "known_error": "In our tests on 61 crystals, our DFT code and VASP agreed within 0.05 eV on a centre and 1 point on a share nine times in ten, but another choice of orbitals often changes a share by 10 to 60% of itself, and typically moves a centre by 0.1 eV, or by 0.3 for an early metal's d and 0.7 for a metal's p."}, "notes": ["Our DFT code projects the states on free atoms' orbitals, made orthogonal by Löwdin's method, and our own script averages over energy, so counts and shares are approximate.", "A shell's centre is the mean energy of the middle 80% of its filled states, over all its element's atoms, and its marks are the means around their 10% and 90% points. Its count includes its share of the bonds, so a formally empty shell has one too.", "Energies are from the Fermi level, and states are counted down to −12 eV. A shell may have gaps between its marks, so its centre is a mean and needn't be a level. Weight in a distant band can pull a mark far out, and the centre too.", "Densities of states are of both spins, and are converged to about 5%, except beside narrow peaks and in dips. Those at the Fermi level are averaged over about 0.1 eV, so beside a steep edge they take in its tail.", "These states are calculated without spin–orbit coupling, which would split Ir 5d."], "caution": "Some of these results are doubtful; see the notes after them.", "structure": {"cell": {"a": 9.943, "b": 2.849, "c": 4.683, "beta": 112.2}, "sites": [["Mg", "4i", 0.1077, 0, 0.3008], ["Ir", "4i", 0.3574, 0, 0.1894]], "relaxed_in": "r²SCAN", "starting_structure": "a calculated one from the Alexandria database"}, "values": {"filled_shells": {"Ir 5d": {"electrons_per_atom": 8.4, "centre_eV": -2.79, "lower_mark_eV": -4.9, "upper_mark_eV": -0.9}}, "states_at_the_fermi_level_per_eV_per_atom": 0.28, "mean_states_per_eV_per_atom_in_ranges_from_the_fermi_level": {"−1.5 to 0 eV": 0.75, "−0.3 to 0 eV": 0.31, "0 to 0.3 eV": 0.25, "0 to 1.5 eV": 0.42}, "shares_at_the_fermi_level_percent": {"Ir 5d": 52, "the rest": 48}, "states_at_the_fermi_level_per_eV_per_atom_of_its_element": {"Ir 5d": 0.29}}, "ground_state": {"method": "r²SCAN", "program": "our DFT code", "energy_above_hull_meV_per_atom": 7, "magnetic_order": "none"}, "notes_on_the_results": {"notes": ["Within 1.5 eV of the Fermi level the density of states, per eV and atom and averaged over about 0.1 eV, is highest (1.20) at −1.45 eV. Within 1.5 eV of the Fermi level it is lowest (0.23) at +0.30 eV.", "The rest of the states lies in shells that aren't named, such as most elements' outer s, or in no orbital, as between the atoms. At the Fermi level it is so large that the named shells are a poor description. Most metals' empty p shells aren't projected on, so their neighbours' counts and shares take in part of that weight.", "The remaining notes are on the crystal's structure and ground state.", "The crystal lies 7 meV per atom above another structure of this formula, one from the Materials Project in space group Cmce."]}, "run_times": {"this_property": ["Our DFT code, r²SCAN single point with density of states (4 atoms, 1,352 k-points, 8,640-point k-mesh for the density of states): 19 s on 16 vCPUs (AMD EPYC)."]}}